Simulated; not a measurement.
{"formula": "MnCuAs", "space_group": "P4/nmm", "property": "relaxed structure and formation energy", "method": {"name": "r²SCAN", "program": "dft", "known_error": "On magnetic metals in our tests, it missed measured formation enthalpies by 0.08 eV per atom and volumes by 2% on average. Its competing phases and elements may have used any of our builds. Put on one zero, their energies agreed within 0.13 meV per atom in nine of ten, but about one magnetic run in fifty ended in another state."}, "notes": ["A learned potential took the relaxation's first steps, and DFT finished it. No distortion of lower symmetry was looked for, except any that an order of spins or orbitals brings, so the crystal may be unstable against one.", "The hull is built from a list of measured and predicted phases of these elements, in the same method. Most of those were relaxed by a learned potential and then loosely by DFT, which in a few left the potential's cell as it was.", "In our tests the cohesive energies of 22 transition metals missed by 0.4 eV per atom on average, and a compound carries its elements' errors in proportion.", "The states at the Fermi level are averaged over about 0.1 eV.", "r²SCAN can give a metal moments that are too large, or that the real one lacks, and can choose the wrong order.", "r²SCAN's large moments on Mn made several metals' volumes over 5% too large in our tests."], "caution": "Some of these results are doubtful; see the notes after them.", "values": {"formation_energy_eV_per_atom": -0.244, "energy_above_hull_meV_per_atom": 54, "cohesive_energy_eV_per_atom": 3.57, "band_gap_eV": 0.0, "states_at_fermi_level_per_eV_per_atom": 0.13, "unenhanced_sommerfeld_coefficient_mJ_per_K2_per_mol_of_atoms": 0.31, "density_g_per_cm3": 7.09, "volume_Å3_per_atom": 15.11, "magnetic_order": "antiferromagnetic", "kind_of_order_is_decided_in_this_method": true, "net_moment_μB_per_formula_unit": 0.0, "dimensions_of_bonding": 3, "is_polar": false, "nearest_neighbours_Å": {"Mn–As": 2.49, "Cu–As": 2.51}, "neighbours": {"Mn": "5 As (1 at 2.49 and 4 at 2.73 Å) and 4 Cu at 2.85 Å", "Cu": "4 As at 2.51 Å, 4 Cu at 2.69 Å and 4 Mn at 2.85 Å [CuAs₄ tetrahedron, angles 98 to 115°]", "As": "5 Mn (1 at 2.49 and 4 at 2.73 Å) and 4 Cu at 2.51 Å"}, "shortest_distances_of_other_pairs_Å": {"Mn–Mn": 3.36}, "lowest_mixture_of_other_formulas": [{"formula": "MnAs", "space_group": "P6_3/mmc", "share_of_atoms": 0.667, "formation_energy_eV_per_atom": -0.446, "structure_is_from": "the Materials Project"}, {"formula": "Cu", "share_of_atoms": 0.333}], "energy_above_that_mixture_meV_per_atom": 54}, "structure": {"origin_choice": 2, "cell": {"a": 3.804, "c": 6.266}, "sites": [["Mn", "2c", 0.25, 0.25, 0.3395], ["Cu", "2a", 0.75, 0.25, 0], ["As", "2c", 0.25, 0.25, 0.7376]], "relaxed_in": "r²SCAN", "before_relaxation": {"source": "a calculated one from the Materials Project", "space_group": "P4/nmm", "origin_choice": 2, "cell": {"a": 3.699, "c": 6.408}, "sites": [["Mn", "2c", 0.25, 0.25, 0.336], ["Cu", "2a", 0.75, 0.25, 0], ["As", "2c", 0.25, 0.25, 0.7238]]}}, "measured": ["The measured magnetic order of its Mn atoms is antiferromagnetic, with the cell's two Mn atoms antiparallel, by neutron diffraction, on a 500 nm film (Wadley et al., Scientific Reports, 2015).", "The measured Néel temperature is 507 K, from the magnetic susceptibility, on a polycrystal (Uhlířová et al., arXiv:1806.09459, 2018).", "The measured direction of the moments of its Mn atoms is in the basal plane, by neutron diffraction, on a 500 nm film (Wadley et al., Scientific Reports, 2015).", "A real order can be non-collinear, or repeat over a longer distance than any of the few arrangements that are calculated."], "notes_on_the_results": {"notes": ["Through its 5 As, Mn shares edges with 8 Mn and 4 Cu, and corners with 4 Mn (Mn–As–Mn 160°) and 12 Cu. Through its 4 As, Cu shares edges with 4 Mn and 4 Cu, and corners with 12 Mn and 4 Cu (Cu–As–Cu 98°).", "The formation energy is relative to antiferromagnetic δ-Mn (lower in r²SCAN than its usual form), fcc Cu and black As (not its usual form).", "Another structure of this formula, one from the Materials Project in space group Pnma, lies 5 meV per atom below the crystal, which counts as a tie, and has nearly the same volume.", "The relaxed crystal is itself among the listed phases, one from the Materials Project, and the Materials Project or the COD lists a sample in its space group.", "It has no gap, as the valence and conduction bands overlap, by at least 0.62 eV."]}, "run_times": {"relaxation_and_ground_state": ["r²SCAN single point, 11 runs (spin-polarised): from 5 s (6 atoms, 100 k-points) to 24 s (12 atoms, 256 k-points, light settings) on 4 vCPUs, summing to 3.0 min.", "r²SCAN single point, 3 runs (spin-polarised, light settings): from 7 s (12 atoms, 250 k-points) to 20 s (24 atoms, 128 k-points) on 16 vCPUs, summing to 43 s.", "r²SCAN relaxation, 3 runs (6 atoms, spin-polarised): from 17 s (392 k-points, 8 steps) to 30 s (392 k-points, 6 steps) on 4 vCPUs, summing to 66 s.", "r²SCAN single point with band energies, 2 runs (6 atoms, 968 k-points, spin-polarised): 34 s (bands at 233 k-points) and 34 s (bands at 23 k-points) on 4 vCPUs (Intel Xeon 6975P-C).", "r²SCAN single point with band energies (6 atoms, 968 k-points, bands at 721 k-points, spin-polarised): 23 s on 16 vCPUs (AMD EPYC).", "Together these used 39 vCPU-minutes."]}}